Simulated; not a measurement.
{"formula": "Ta2N", "space_group": "P-31m", "property": "electron–phonon coupling and superconductivity", "method": {"name": "Harmonic phonons and their coupling to the electrons by linear response in r²SCAN, without spin–orbit coupling, and then the isotropic Eliashberg equations, with an assumed μ* of 0.13, the conventional value (arXiv:cond-mat/9604124), which we take at the phonons' root mean square energy", "program": "dft", "known_error": "In our tests on 39 superconductors it gave 0.3 to 5.5 times the measured transition temperature, and typically 1.3 times, on 20 its λ was typically 1.5 times the value inferred from experiment, and a few metals that hardly superconduct, or don't, got transitions of up to 12 K."}, "notes": ["The mesh of phonons stands for a supercell 12 Å wide. The electrons' smearing of 0.4 eV, with which the phonons were calculated, can hide a weak charge-density wave.", "Spin–orbit coupling is left out, which may matter with Ta.", "Our own script gets the gap at 0 K, which is Δ and not 2Δ, from the isotropic transition by Mitrović's fit, the coherence length from that gap, and the penetration depth from λ and the plasma energy, as means over directions for a crystal without defects."], "caution": "Some of these results are doubtful; see the notes after them.", "values": {"electron_phonon_coupling_lambda": 0.4, "lambda_by_the_element_that_moves": {"Ta": 0.37, "N": 0.03}, "three_lowest_branches_share_of_lambda_percent": 39, "most_strongly_coupled_share_of_the_zone_that_gives_half_of_lambda_percent": 41, "superconducting_temperature_K": 0.34, "superconducting_temperature_at_other_mu_star_K": {"0.10": 0.76, "0.16": 0.12}, "superconducting_temperature_anisotropic_K": 0.41, "superconducting_temperature_by_mcmillans_formula_K": 0.37, "superconducting_temperature_by_allen_and_dynes_formula_K": 0.38, "superconducting_gap_meV": 0.052, "london_penetration_depth_nm": 58, "coherence_length_nm": 1500, "sommerfeld_coefficient_with_phonon_enhancement_mJ_per_K2_per_mol_of_formula_units": 2.9, "states_of_both_spins_at_fermi_level_per_eV_per_atom": 0.29, "plasma_energy_eV": 4.0, "root_mean_square_fermi_speed_1e6_m_per_s": 0.53, "coupling_weighted_logarithmic_mean_phonon_energy_meV": 16, "coupling_weighted_root_mean_square_phonon_energy_meV": 24, "lambda_times_mean_square_phonon_energy_meV2": 240, "phonon_energy_below_which_half_of_lambda_lies_meV": 15, "highest_phonon_energy_meV": 78}, "structure": {"cell": {"a": 5.292, "c": 4.928}, "sites": [["Ta", "6k", 0.3333, 0, 0.2466], ["N", "1a", 0, 0, 0], ["N", "2d", "1/3", "2/3", 0.5]], "relaxed_in": "r²SCAN", "starting_structure": "a calculated one from the Materials Project"}, "ground_state": {"method": "r²SCAN", "program": "dft", "energy_above_hull_meV_per_atom": 0, "magnetic_order": "none"}, "notes_on_the_results": {"notes": ["The anisotropic transition temperature is from equations that let the gap vary over the Fermi surface, and follow the density of states away from the Fermi level. At a quarter of that temperature, the middle 90% of the states at the Fermi level have gaps of 0.038 to 0.074 meV, a spread of 60% of their mean. With a transition under 1 K, that spread is unsure, and isn't among the values.", "With an eighth of the points on the mesh for the Fermi surface, λ comes out within 1%, and the transition within 0.1 K. The full mesh's density of states is within 3% of the converged one. The phonons' own mesh wasn't refined. The phonons were calculated directly at only some of the wavevectors that would double the primitive cell, so an instability there could be missed. They are only interpolated at q = (0, 0, 0.5) and q = (0.5, 0, 0.5) in the reciprocal axes of the cell that is given."]}, "run_times": {"this_property": ["r²SCAN single point, 2 runs (9 atoms): 3 s (96 k-points) and 10 s (10×10×10 k-mesh) on 4 vCPUs (AMD EPYC).", "r²SCAN relaxation (9 atoms, 392 k-points, 2 steps): 11 s on 4 vCPUs (Intel Xeon 6975P-C).", "r²SCAN DFPT electron–phonon coupling with its ground state, Boltzmann resistivity and Eliashberg equations (9 atoms, 324 k-points, 12-point q-mesh, 6,144-point fine k- and q-mesh): 24 min on 60 vCPUs (AMD EPYC).", "Together these used 24 vCPU-hours."]}}